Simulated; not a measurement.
{"formula": "BaSr8In2", "space_group": "C2/m", "property": "relaxed structure and formation energy", "method": {"name": "r²SCAN", "program": "dft", "known_error": "On alloys and other crystals with few anions or none in our tests, it missed measured formation enthalpies by 0.05 eV per atom and volumes by 1.5% on average. Its competing phases and elements may have used any of our builds. Put on one zero, their energies agreed within 0.13 meV per atom in nine of ten, but about one magnetic run in fifty ended in another state."}, "notes": ["The hull is built from a list of measured and predicted phases of these elements, in the same method. Most of those were relaxed by a learned potential and then loosely by DFT, which in a few left the potential's cell as it was.", "The states at the Fermi level are averaged over about 0.1 eV.", "A label such as Sr1 counts that element's sites, in the structure's order.", "The formation energy is relative to bcc Ba, fcc Sr (ferromagnetic in r²SCAN, unlike the real metal; the moments lower that metal by about 8 meV per Sr atom) and tetragonal In.", "Our list of phases has no other structure of this formula, so none was compared."], "caution": "Some of these results are doubtful; see the notes after them.", "values": {"formation_energy_eV_per_atom": -0.199, "energy_above_hull_meV_per_atom": 54, "cohesive_energy_eV_per_atom": 2.13, "band_gap_eV": 0.0, "states_at_fermi_level_per_eV_per_atom": 0.71, "unenhanced_sommerfeld_coefficient_mJ_per_K2_per_mol_of_atoms": 1.67, "density_g_per_cm3": 3.32, "volume_Å3_per_atom": 48.59, "magnetic_order": "ferromagnetic", "kind_of_order_is_decided_in_this_method": false, "net_moment_μB_per_formula_unit": 0.61, "dimensions_of_bonding": 3, "is_polar": false, "nearest_neighbours_Å": {"Sr–In": 3.46, "Ba–Sr": 4.19}, "neighbours": {"Ba": "12 Sr at 4.19 to 4.89 Å", "Sr1": "2 In at 3.53 Å (102° apart), 8 Sr at 3.98 to 4.24 Å and 1 Ba at 4.48 Å", "Sr2": "3 In (1 at 3.46 and 2 at 3.73 Å), 8 Sr at 3.79 to 4.44 Å and 1 Ba at 4.26 Å [distorted cuboctahedron]", "Sr3": "3 In (2 at 3.60 and 1 at 3.76 Å), 8 Sr at 4.03 to 4.62 Å and 2 Ba at 4.89 Å", "Sr4": "1 In at 3.47 Å, 7 Sr at 3.98 to 4.24 Å and 2 Ba at 4.19 Å", "In": "9 Sr at 3.46 to 3.76 Å"}, "lowest_mixture_of_other_formulas": [{"formula": "Sr28In11", "space_group": "Imm2", "share_of_atoms": 0.545, "formation_energy_eV_per_atom": -0.388, "structure_is_from": "the Materials Project"}, {"formula": "BaSr17", "space_group": "C2/m", "share_of_atoms": 0.355, "formation_energy_eV_per_atom": -0.006, "structure_is_by_analogy": true}, {"formula": "Ba28In11", "space_group": "Imm2", "share_of_atoms": 0.099, "formation_energy_eV_per_atom": -0.395, "structure_is_by_analogy": true}], "energy_above_that_mixture_meV_per_atom": 54}, "structure": {"cell": {"a": 21.634, "b": 5.5, "c": 9.735, "beta": 112.66}, "sites": [["Ba", "2a", 0, 0, 0], ["Sr", "4i", 0.1076, 0, 0.4956], ["Sr", "4i", 0.1847, 0, 0.9388], ["Sr", "4i", 0.3089, 0, 0.698], ["Sr", "4i", 0.4526, 0, 0.269], ["In", "4i", 0.2987, 0, 0.3036]], "relaxed_in": "r²SCAN", "before_relaxation": {"source": "a calculated one from the Alexandria database", "space_group": "C2/m", "cell": {"a": 21.059, "b": 5.632, "c": 9.504, "beta": 112.17}, "sites": [["Ba", "2a", 0, 0, 0], ["Sr", "4i", 0.1073, 0, 0.4929], ["Sr", "4i", 0.1835, 0, 0.9391], ["Sr", "4i", 0.3142, 0, 0.7103], ["Sr", "4i", 0.4553, 0, 0.2677], ["In", "4i", 0.2983, 0, 0.3073]]}}, "notes_on_the_results": {"notes": ["DFT reaches this structure both by itself and after a learned potential has taken the relaxation's first steps. No distortion of lower symmetry was looked for, except any that an order of spins or orbitals brings, so the crystal may be unstable against one.", "The magnetic order is undecided, since no order with opposed spins was tried. DFT often gives a metal weak moments that the real one lacks, so this one's may not be real."]}, "run_times": {"relaxation_and_ground_state": ["The learned potential PET-MAD, first guess at the structure, which DFT may not use (11 atoms): 11 s on 4 vCPUs (AMD EPYC).", "r²SCAN single point, 3 runs (11 atoms): from 13 s (60 k-points, light settings) to 48 s (16 k-points, spin-polarised) on 4 vCPUs (AMD EPYC), summing to 1.7 min.", "r²SCAN single point, 2 runs (11 atoms, 60 k-points, spin-polarised, light settings): 13 to 22 s each on 16 vCPUs (AMD EPYC).", "r²SCAN relaxation, 5 runs (11 atoms): from 20 s (80 k-points, 6 steps) to 76 s (80 k-points, spin-polarised, 7 steps) on 16 vCPUs (AMD EPYC), summing to 3.8 min.", "r²SCAN single point with band energies (11 atoms, 200 k-points, bands at 141 k-points, spin-polarised): 89 s on 16 vCPUs (AMD EPYC).", "Together these used 1.7 vCPU-hours."]}}